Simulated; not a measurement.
{"film": "amorphous In–Zn oxide (In:Zn = 1:1)", "defect": "one H in an oxygen vacancy", "series": "Single H atoms in oxygen vacancies in amorphous In–Zn oxide (In:Zn = 1:1), from site to site", "method": "Plane-wave PAW DFT in our DFT code, at the one k-point (¼, ¼, ¼) and at the film's own fixed lattice. r²SCAN found the structures, with the middle of a smooth cutoff at 330 eV in the searches and then at 540 eV. HSE06, DD-PBE0 and HISS are single points at those structures, at 510 eV. DD-PBE0 has 1/ε∞ = 0.248 of exact exchange, by the film's calculated ε∞, and HISS is a double range-separated hybrid. An even number of electrons was relaxed without spin, and then tested for a lower magnetic state in r²SCAN, but in the hybrids only at saddles with a narrow gap. \"HSE06, relaxed\" is no single point, but has each structure converged again in HSE06. At each charge DFT relaxed starting structures about the site, and for a full shell that stayed there a learned potential proposed more. The lowest form at the site was taken, which needn't be the lowest in the cell. Where hops were searched, it then settled, step by step, into any lower minimum that it reaches with its electrons kept, either over less than 0.2 eV or, if that minimum is no hop away, by a way no higher than its lowest hop. Values are for the settled form unless they say otherwise. Only forms with the H on metal were searched, and a hydroxyl beside trapped electrons may lie lower. Further electrons count as the defect's if a metal within 4.2 Å of the H has a good share of them, so their trap may be a new bond beside it. Some starts at −1 moved metals or an O by 1 to 3 Å to make room for one, and how fast such a form arises is unknown. The learned potential followed up only the first round of those starts, and only where that gave a new or lower form. A formation energy has the Fermi level at the conduction edge, counts O from ½O₂ and H from ½H₂ at rest, and has Kumagai and Oba's correction for a charge's images. A level (q/q′) is the Fermi level at which those charges tie. Levels are counted from the same method's conduction edge in the perfect cell, with its atoms at rest, so a negative one is in the gap and a positive one in the band. That edge is at Γ, from a 2×2×2 mesh. Electrons that spread over more than a quarter of the atoms are the band's, and give no value. Atoms' shares and charges, lengths and harmonic wavenumbers are r²SCAN's. A free energy adds the ideal gas and three modes for each atom that comes or goes, and no other change in the film's vibrations or edges. To see whether the glass itself had relaxed, each full shell's form was undone, with any missing O put back in the best of up to 25 holes. A form one hop away wasn't, and may include such a gain. It's the end of one of the lowest few hops, and others may end lower. In, Ga and Zn count as bonded to O within 2.65, 2.35 and 2.5 Å, and to H within 2.45, 2.2 and 2.25. A bond to O is broken or made if it passes that by 0.15 Å on both sides. Coordinates are in Å from the O, the vacant site, the H or the middle of two H.", "film's_making": "The film is modelled by 7 cubic, periodic and stoichiometric cells of 162 atoms, with no surface and no hydrogen of their own. A learned potential cooled each from a melt, at 10 K/ps from 1,900 to 700 K, at no pressure. 5 more of this film's cells were dropped for beginning to crystallise. r²SCAN relaxed the cells to zero pressure, though a cube keeps a shear stress of about 1 GPa, and aged them: it put a vacancy (neutral, and +2) or a proton at each O, or a hydride beside each metal atom, relaxed, undid that and relaxed again, and kept any form that was over 0.04 eV lower with no O–O or metal–metal bond. A wider search can still find lower ones. A sputtered or ALD film isn't made so, and its structure may differ.", "known_errors": "At 34 sites r²SCAN's search was repeated with twice the effort and another seed. Of their 60 forms, 49 kept their energy within 0.05 eV. Seven came out lower, by up to 0.4 eV (about 30% of r²SCAN's gap), and four higher, by up to 0.75. Forms in five compositions were relaxed again in cells eight times as large, in r²SCAN at the lower cutoff and with no new search. Some bare vacancies then gave their electrons to the band, and fell by 0.4 to 1.5 eV (30% of r²SCAN's gap or more), so the small cell can hold forms that a film wouldn't. They were all three neutral ones whose filled level lay within 0.3 eV of the conduction edge, three of 13 from there to 0.7, and seven of nine at +1 within 0.6, but none of 13 deeper forms. With electrons kept at the defect, 39 levels moved by 0.05 eV (root mean square; 4% of that gap), and 81 formation energies by 0.06, but 20 others, in which more than five atoms move over 0.5 Å, by 0.18 (15%). At the same structures, 16 r²SCAN levels differed in VASP by 0.04 eV, and 40 formation energies by 0.07 (root mean squares; 3 and 5% of the gap). From each method's conduction edge, 29 levels lay on average 0.57 eV higher in r²SCAN than in the RPA with G₀W₀'s edge, and 0.40 higher in HSE06 (19 and 14% of G₀W₀'s gap). DD-PBE0's and HISS's differed from the RPA's by 2 and 5% of it (root mean squares), though their gaps are 17% wider. Those tests were made before starts that rearrange the film were added at −1. With about twice the starts, that form's energy then stayed within 0.05 eV at 11 of 16 sites, fell at two, by up to 0.7 eV (about half of r²SCAN's gap), and rose at three, by up to 0.5. In cells eight times as large, 20 forms with two electrons trapped beside one H were relaxed again too. Five of the nine whose filled level lay over r²SCAN's conduction edge or within 0.3 eV of it gave them to the band, but none of 11 deeper ones. With their electrons kept, their levels moved by 0.05 eV (root mean square; 3% of r²SCAN's gap). ", "lab_check": "We found no measured thermodynamic level or formation energy of this defect in an amorphous film, so those and their trends with composition are unchecked. In crystalline ZnO, r²SCAN makes H on an O site a shallow donor, as is observed. Five of hydrogen's harmonic wavenumbers in crystalline ZnO and In₂O₃ were 5.3% from measured ones in r²SCAN (root mean square, with the stretches' anharmonicity taken out), which just misses our bar of 5%. This defect's two were 8% low and 5% high. HSE06's gap of amorphous InGaZnO₄ is 21% under measured ones, and DD-PBE0's and HISS's are 8 to 9% over.", "cell": {"atoms": "In36 Zn36 O90", "side_Å": 12.79, "film's_density_g/cm³": 6.32}, "site": "cell 5, site 105 (InZn2), an O that was chosen at random, apart from its cell's others", "that_O_in_the_perfect_film": {"its_metals_(and_how_many_O_each_has)": "Zn at 1.87 Å (4 O), Zn at 1.95 Å (4 O), In at 2.03 Å (5 O)", "Bader_charge_e": -1.24, "electron's_potential_energy_over_the_mean_at_O_eV": 0.32, "atoms_within_3.5_Å_xyz": "O 0.00 0.00 0.00; Zn -1.40 -0.45 -1.16; Zn 0.64 1.81 0.36; In -0.37 -0.97 1.75; O 0.93 1.15 2.26; O -1.70 1.19 -2.09; O 1.98 -2.30 -0.83; O -3.23 -0.50 -0.10; O -0.73 3.25 0.00; Zn 3.18 -0.96 -0.34; O -1.93 -2.14 -1.84; O 0.84 -2.57 2.18; Zn -2.37 2.46 -0.76"}, "cell's_gap_eV": {"r²SCAN": 0.99, "HSE06": 2.07, "DD-PBE0": 2.74, "HISS": 2.95, "HSE06, relaxed": 2.12}, "calculated_static_permittivity_in_the_correction": 14.6, "charges": [{"charge": "+1", "starting_structures": "28", "hydrogen_is": "H on metal", "hydrogen": [{"nearest_O_Å": 2.723, "its_metals": "Zn at 1.65 Å (3 O), In at 1.82 Å (4 O)", "Bader_charge_e": -0.39}], "from_the_chosen_site_Å": 0.47, "film's_change": {"furthest_move": "Zn by 0.45 Å"}, "atoms_within_3.5_Å_xyz": "H 0.00 0.00 0.00; Zn -1.26 -0.04 -1.07; In -0.27 -0.62 1.69; O 1.04 1.46 2.05; Zn 1.02 2.61 0.51; O -1.38 1.58 -2.01; O 2.12 -1.82 -0.85; O -3.04 -0.09 -0.09; O -1.73 -1.72 -1.83; O 1.02 -2.14 2.15; O -1.81 -2.25 1.63; Zn 3.42 -0.56 -0.38", "H's_wavenumbers_cm⁻¹": [1605, 1066, 430], "formation_energy_eV": {"r²SCAN": 2.25, "HSE06": 2.25, "DD-PBE0": 2.55, "HISS": 2.79}, "of_which_the_images'_correction_in_r²SCAN_eV": 0.1, "a_lower_form_one_hop_away": {"hop": "from H on metal to a hydroxyl", "barrier_in_r²SCAN_eV": 1.04, "formation_energy_eV": {"r²SCAN": 1.75, "HSE06": 1.55, "DD-PBE0": 1.85, "HISS": 2.04, "HSE06, relaxed": 1.61}}, "to_add_for_a_free_energy_eV": {"for its O, against 0.2 bar of O₂": {"100 °C": -0.39}, "for its H, against 0.05 bar of H₂": {"100 °C": 0.3}, "note": "Those two gases can't be in equilibrium together. In H₂, water sets a far lower potential for O, which wasn't calculated."}}, {"charge": "0", "starting_structures": "4, of which 4 gave electrons to the conduction band", "no_form": "r²SCAN found none here, and the hybrids weren't tried."}, {"charge": "−1", "starting_structures": "51, of which 41 gave electrons to the conduction band, 2 went to another place or bonding and 2 trapped their charge elsewhere in the film", "hydrogen_is": "H on metal", "hydrogen": [{"nearest_O_Å": 2.545, "its_metals": "Zn at 1.73 Å (3 O), Zn at 1.77 Å (3 O)", "Bader_charge_e": -0.46}], "trapped_electrons": {"of_the_highest_filled_level": "In with 4 O has 22% (and gains 0.70 e), Zn with 3 O has 18% (and gains 0.38 e)", "closest_of_those_metals": "In–Zn at 2.54 Å, against 3.12 in the perfect film"}, "from_the_chosen_site_Å": 1.77, "film's_change": {"furthest_move": "Zn by 0.68 Å", "move_over_0.5_Å": "1 Zn", "bonds_broken": "1 Zn–O"}, "atoms_within_3.5_Å_xyz": "H 0.00 0.00 0.00; Zn -0.10 0.97 1.43; Zn -0.79 0.46 -1.51; O 1.40 2.07 0.51; O -2.56 0.19 -0.69; Zn -2.28 -1.34 0.48; O 0.36 -0.02 -3.01; O -1.56 2.36 1.25; Zn 2.34 -1.81 0.89; Zn 2.90 0.93 0.62; O -0.75 2.45 -1.78; O 3.06 -0.59 -0.62; O 0.04 0.24 3.30; O 1.08 -3.12 0.46; O 2.73 -0.41 2.14", "H's_wavenumbers_cm⁻¹": [1264, 936, 719], "trapped_electrons'_Kohn–Sham_level_eV": {"r²SCAN": 0.02, "HSE06": -0.55, "DD-PBE0": -1.2, "HISS": -1.07, "HSE06, relaxed": -0.65}, "formation_energy_eV": {"r²SCAN": 4.07, "HSE06": 3.73, "DD-PBE0": 3.44, "HISS": 3.71, "HSE06, relaxed": 3.69}, "of_which_the_images'_correction_in_r²SCAN_eV": 0.08, "to_add_for_a_free_energy_eV": {"for its O, against 0.2 bar of O₂": {"100 °C": -0.39}, "for its H, against 0.05 bar of H₂": {"100 °C": 0.3}, "note": "Those two gases can't be in equilibrium together. In H₂, water sets a far lower potential for O, which wasn't calculated."}}], "level_(+1/−1)_from_the_conduction_edge_eV": {"r²SCAN": 0.91, "HSE06": 0.74, "DD-PBE0": 0.44, "HISS": 0.46}, "that_level_with_the_lower_forms_one_hop_away_eV": {"r²SCAN": 1.16, "HSE06": 1.09, "DD-PBE0": 0.79, "HISS": 0.83, "HSE06, relaxed": 1.04}, "stable_charge_at_the_conduction_edge,_before_any_hop": {"r²SCAN": "+1", "HSE06": "+1", "DD-PBE0": "+1", "HISS": "+1"}, "those_methods_agree_on_it": true, "formation_energy_of_this_site's_vacancy_with_no_H,_before_any_settling_elsewhere,_by_charge_eV": {"+2": {"r²SCAN": 2.43, "HSE06": 2.7, "DD-PBE0": 3.31, "HISS": 3.9, "HSE06, relaxed": 2.76}, "0": {"r²SCAN": 2.72, "HSE06": 2.53, "DD-PBE0": 2.53, "HISS": 2.86}}, "energy_of_filling_it_from_H₂,_for_each_H,_with_electrons_at_the_conduction_edge_eV": {"from charge 0 to +1": {"r²SCAN": -0.48, "HSE06": -0.27, "DD-PBE0": 0.02, "HISS": -0.07}, "from charge +2 to +1": {"r²SCAN": -0.19, "HSE06": -0.45, "DD-PBE0": -0.76, "HISS": -1.1}}, "notes": ["At charge +1, relaxing in HSE06 led to another structure, with a move of 0.6 Å, so that has no value.", "At charge −1, in r²SCAN, the highest filled level lies over the conduction edge or within 0.3 eV of it, so in a larger cell the band may take its electrons."], "note_on_the_runs": "A run of rough relaxations has up to four, with the time of all and the steps of the longest.", "run_times": ["rough r²SCAN relaxations of a search, in our DFT code, 13 runs (162 atoms): 44 to 352 s each on 8 vCPUs (AMD EPYC).", "relaxations with a learned potential, and not DFT (162 atoms): 6 s on one shared H100.", "rough r²SCAN relaxations of a search, in our DFT code, 16 runs (162 atoms): 171 to 3,204 s each on 4 vCPUs (AMD EPYC, Intel Xeon).", "r²SCAN relaxation and single point, in our DFT code, 2 runs (162 atoms): 274 to 593 s each on 8 vCPUs (AMD EPYC, Intel Xeon).", "single points in HSE06, DD-PBE0, HISS, with the search for lower states, in our DFT code, 2 runs (162 atoms): 36 to 38 s each on one H200.", "HSE06 relaxation and single point, in our DFT code, 2 runs (162 atoms): 26 to 31 s each on one H200.", "r²SCAN force constants by finite differences, in our DFT code, 3 runs (162 atoms): 173 to 241 s each on 8 vCPUs (AMD EPYC).", "single points in HSE06, DD-PBE0, HISS, with the search for lower states, in our DFT code (162 atoms): 43 s on one H100.", "HSE06 relaxation and single point, in our DFT code (162 atoms): 39 s on one H100.", "the molecule O₂ in each method, in our DFT code (2 atoms): 44 s on one H200.", "the molecule H₂ in each method, in our DFT code (2 atoms): 56 s on one H200.", "r²SCAN relaxation and single point, in our DFT code (162 atoms): 14 s on one H200.", "single points in r²SCAN, HSE06, DD-PBE0, HISS, with the search for lower states, in our DFT code (162 atoms): 119 s on one H200.", "single points in HSE06, with the search for lower states, in our DFT code (162 atoms): 34 s on one H200."]}